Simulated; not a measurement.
{"formula": "MgGaAlTe2Se2", "space_group": "P1", "property": "effective masses", "method": {"name": "r²SCAN+rVV10 without spin–orbit coupling or phonons, as the bare bands' conductivity masses, averaged over each edge's carriers at 300 K", "program": "The DFT code and BoltzTraP2 26.3.1", "known_error": "In our tests against HSE06 with spin–orbit coupling, r²SCAN's mean masses were 8% off for the electrons of 12 semiconductors and 13% off for the holes of nine, which were mostly too light."}, "notes": ["A carrier's mass is the harmonic mean over directions.", "The distance to the next band is the least at one k-point, among the states within 0.1 eV of the edge.", "Spin–orbit coupling on its heavy atoms can change the masses markedly.", "Coordinates of k are in the reciprocal axes of the conventional cell.", "The remaining notes are on the crystal's structure and ground state.", "The gap in r²SCAN+rVV10 is typically 20 to 30% too narrow, by our tests."], "structure": {"cell": {"a": 5.929, "b": 5.993, "c": 6.935, "alpha": 114.31, "beta": 114.51, "gamma": 90.22}, "sites": [["Mg", "1a", 0, 0, 0], ["Ga", "1a", 0.5007, 0.4612, 0.0058], ["Al", "1a", 0.7255, 0.2263, 0.5034], ["Te", "1a", 0.1303, 0.5826, 0.7235], ["Te", "1a", 0.8858, 0.8428, 0.2822], ["Se", "1a", 0.3891, 0.3687, 0.2694], ["Se", "1a", 0.5996, 0.1052, 0.7407]], "relaxed_in": "r²SCAN+rVV10", "starting_structure": "a calculated one from the Open Quantum Materials Database"}, "values": {"electron_mass_mₑ": 0.45, "electron_masses_by_direction_mₑ": {"at 22° from [101]": 0.36, "at 13° from b": 0.48, "at 7° from [1−1−1]": 0.56}, "electron_density_of_states_mass_mₑ": 0.44, "effective_density_of_conduction_states_at_300_K_per_cm3": 7.2e+18, "conduction_bottom_at": "zone-boundary point k = (0, 0, 0.5)", "distance_to_the_next_conduction_band_eV": 0.59, "hole_mass_mₑ": 1.0, "hole_masses_by_direction_mₑ": {"at 23° from [1−11]": 0.48, "at 21° from the normal to the bc plane": 2.1, "at 18° from [011]": 3.0}, "hole_density_of_states_mass_mₑ": 2.3, "effective_density_of_valence_states_at_300_K_per_cm3": 9e+19, "valence_top_at": "near k = (0, 0.29, 0.11)", "distance_to_the_next_valence_band_eV": 0.13}, "ground_state": {"method": "r²SCAN+rVV10", "program": "dft", "energy_above_hull_meV_per_atom": 45, "magnetic_order": "none"}, "run_times": {"this_property": ["r²SCAN+rVV10 single point with band energies, 5 runs (7 atoms, 4×4×4 k-mesh): from 19 s (bands at 260 k-points) to 37 s (bands at 299 k-points) on 16 vCPUs (AMD EPYC), summing to 2.1 min.", "r²SCAN+rVV10 single point with band energies (7 atoms, 4×4×4 k-mesh, bands at 1 k-point): 15 s on 4 vCPUs (AMD EPYC).", "BoltzTraP2, band interpolation and Boltzmann transport (7 atoms, 4 bands, 667 irreducible k-points): 9 s on 4 vCPUs (Intel Xeon).", "Together these used 35 vCPU-minutes."]}}